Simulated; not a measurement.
{"step": "Mo(N(CH3)2)3(NH2)* + H* → Mo(N(CH3)2)2(NH2)* + HN(CH3)2*", "face": "β-Mo₂N(001)", "about": "Part of a network of reactions for the thermal atomic layer deposition of Mo2N on itself. The slab was cut from the crystal at rev-vdW-DF2's lattice (a = 4.244, c = 7.987 Å), and is 10.3 Å thick, with its lowest 67% of atoms held and Mo and N outermost. In rev-vdW-DF2 it had the lowest surface energy of 12 endings with the film's own formula, of 8 low-index faces that aren't polar, each in its smallest cell. In rev-vdW-DF2's tests of this slab with Cl, CO and an adatom, a finer k-mesh than the energies' moved an energy of adsorption by up to 0.03 eV (1.3%), a wider cell (where the site was the same) by 0.01 eV (0.4%), and more held layers by 0.01 eV (0.6%), where the percentages are of those energies' mean size. In rev-vdW-DF2 3.5% of the bulk crystal's phonon modes are imaginary, down to 125i cm⁻¹, so it may distort, though this slab didn't. By that functional's static energies this ending would take up more N wherever the film is stable, so a lone fragment here binds to a face that would probably be partly covered. Vibrations are taken on a rigid slab, so by the reduced mass the stretch of a bond to one of its N, other than H's, can be a quarter or more too low. The film is taken to be this form of the crystal, though it may grow in another, or be amorphous.", "method": "Plane-wave PAW DFT in our DFT code. rev-vdW-DF2 made the structures and vibrations, from starts that learned potentials proposed, and r²SCAN+rVV10, optB88-vdW and RPBE are single points on those structures. optB88-vdW is close kin to rev-vdW-DF2, so their agreement shows little, and RPBE has no dispersion, so it binds large fragments too weakly. A star marks what is adsorbed. Each fragment is alone in its cell on a clean face, where a film that grows is crowded and rough. Energies are electronic, with no zero-point energy unless they say so. The slab is Mo108N54, with its lowest 108 atoms held, in a cell of 1.62 nm² by 30 Å, with a dipole correction. Its k-mesh is 2×2 shifted for structures and 2×2 shifted for energies, which are extrapolated from a Gaussian smearing of 0.2 eV. Each energy had a search for lower electronic states. rev-vdW-DF2's also tested for a magnet, and the other methods have spin only where it found one. Wavenumbers are with the slab held still, so by the reduced mass the stretch of a bond to one of its atoms is too low, by up to about half where that atom is much the lighter. Reactants and products are each at their lowest found, and apart, from runs that aren't among those timed here. Atoms count as bonded within 1.22 times the sum of their covalent radii plus 0.1 Å, and hollows of different stacking aren't told apart.", "search": "The learned potential PET-MAD began 18 scans and 40 guesses with the bonds half made, and refined the lowest, which it also tried at 24 other places. Another learned potential climbed from 32 copies of the lowest tops. DFT tried 2 of the lowest paths, and a lower one may exist. Moves between sites and conformers are taken to be faster than the step. One calculator jumped between all these structures, which is the likely cause of any warning on its trajectory's energy.", "known_errors": ["Against 15 barriers of small molecules on Ru, Rh, Ir and NiAl, derived from measurements (three are those of functionals that match molecular beams, one of them RPBE), the mean absolute error was 0.41 eV (46% of the mean size) in rev-vdW-DF2, 0.50 (55%) in r²SCAN+rVV10, 0.35 (39%) in optB88-vdW and 0.16 (18%) in RPBE. On average rev-vdW-DF2 put the 7 from the gas 0.56 eV (77%) too low, the 5 splittings on the surface 0.29 eV (31%) too low and the 3 recombinations 0.28 eV (22%) too high. In rev-vdW-DF2, 29 differences between them of over 0.2 eV (0.87 on average) were 58% off, and 86% had the right sign. So rev-vdW-DF2 missed our pass mark (0.2 eV and 25%, with differences under 50% off and 85% right in sign). RPBE met it. Trends between faces are barely tested. No measured case had a halogen, a precursor or a large ligand, or was on Mo or a silicide.", "In all 26 whole reactions that were checked against tabulated enthalpies (of metal halides, carbonyls and RuO₄), all four methods put the way from the gaseous precursor to the film too far uphill, by a mean 1.6 to 1.9 eV a molecule (47% to 57% of the mean size). Their spread doesn't show this error, and how it's shared among the steps is unknown.", "A random 162 steps were searched again on PET-MAD alone, about three times as hard and from another seed. In rev-vdW-DF2 its top was over 0.1 eV lower (about 14% of a typical barrier) in 24, and that much higher in 11. Only 10 of the lower ones were converged saddles that lead to the products, and those were at most 0.5 eV lower.", "As a test of the program alone, VASP made r²SCAN+rVV10 single points on the same structures for 1099 steps of smaller fragments without spin. Its barriers differed from our DFT code's by a mean 0.004 eV (0.6% of their mean size), and by at most 0.03."], "outcome": "The top is a saddle that was converged on DFT's forces, with a negative curvature along its mode. DFT relaxations from its two sides gave the structures before and after it. Those could stop at 0.05 eV/Å, so either may be a shelf and no true minimum. It's the highest point of a path of several stages, not all of which DFT followed.", "top_above_the_reactants_eV": {"r²SCAN+rVV10": 1.64, "optB88-vdW": 1.76, "RPBE": 1.64}, "reaction_energy_eV": {"rev-vdW-DF2": -0.06, "r²SCAN+rVV10": -0.04, "optB88-vdW": -0.14, "RPBE": -0.7, "range": "0.66 eV, 281% of their mean size (0.10 eV without RPBE)", "signs": "agree"}, "rates": {"about": "By transition-state theory, at kT/h over the highest in free energy of the top and the two sides, with no tunnelling, diffusion or count of equivalent paths. Where two fragments meet, a constant is per site, and is to be multiplied by both coverages. The adsorbate's atoms vibrate harmonically on a rigid slab, with imaginary modes and those under 50 cm⁻¹ raised to that, which understates the entropy of what is loosely bound.", "°C": [200, 300, 400], "forward": {"rev-vdW-DF2_zero_point_change_to_the_top_eV": 0.03, "rev-vdW-DF2_prefactor_over_the_top_at_300_°C_per_s": "1.1e+13", "log10_rate_constant_per_s": {"rev-vdW-DF2": [-6.3, -2.9, -0.5], "r²SCAN+rVV10": [-4.8, -1.7, 0.5], "optB88-vdW": [-6.1, -2.7, -0.4], "RPBE": [-4.8, -1.7, 0.5], "range": [1.5, 1.2, 1.0], "range_without_RPBE": [1.5, 1.2, 1.0]}}, "backward": {"rev-vdW-DF2_zero_point_change_to_the_top_eV": -0.16, "rev-vdW-DF2_prefactor_over_the_top_at_300_°C_per_s": "3.0e+11", "log10_rate_constant_per_s": {"rev-vdW-DF2": [-6.4, -3.3, -1.0], "r²SCAN+rVV10": [-4.7, -1.9, 0.1], "optB88-vdW": [-7.0, -3.8, -1.5], "RPBE": [-11.8, -7.7, -4.9], "range": [7.1, 5.8, 5.0], "range_without_RPBE": [2.3, 1.9, 1.6]}}}, "in_rev-vdW-DF2": {"apart": {"Mo(N(CH3)2)3(NH2)*": "Mo to 4 Mo; N to 1 Mo (×3)", "H*": "H to 4 Mo", "Mo(N(CH3)2)2(NH2)*": "Mo to 4 Mo; N to 1 Mo (×2)", "HN(CH3)2*": "N to 1 Mo"}, "along_the_path": {"before": {"eV_against_the_top_on_the_structures_mesh": -1.55, "parting_Mo1–N6_Å": 2.21, "forming_N6–H32_Å": 2.87, "bonded": "Mo to 4 Mo; N to 1 Mo (×3); H to 4 Mo"}, "top": {"eV_against_the_top_on_the_structures_mesh": 0.0, "parting_Mo1–N6_Å": 2.35, "forming_N6–H32_Å": 1.29, "bonded": "Mo to 4 Mo; N to 1 Mo (×3); H to 1 Mo"}, "after": {"eV_against_the_top_on_the_structures_mesh": -0.28, "parting_Mo1–N6_Å": 2.37, "forming_N6–H32_Å": 1.04, "bonded": "Mo to 4 Mo; N to 1 Mo (×2)"}}, "at_the_top": {"bonds_to_the_slab_Å": {"Mo1–Mo(s)": [2.78, 2.85, 2.96, 3.02], "N6–Mo(s)": [2.35], "N15–Mo(s)": [2.19], "N29–Mo(s)": [2.12], "H32–Mo(s)": [1.89]}, "own_bonds_Å": {"Mo1–N6": 2.35, "C2–N6": 1.49, "N6–C7": 1.49, "Mo1–N15": 2.22, "C11–N15": 1.48, "N15–C16": 1.48, "Mo1–C20": 2.66, "Mo1–N24": 1.98, "C20–N24": 1.45, "N24–C25": 1.44, "Mo1–N29": 2.13, "N6–H32": 1.29}, "bader_charge_e": -0.55, "bader_charges_e": {"Mo1": 1.18, "C2": 0.28, "N6": -1.0, "C7": 0.28, "C11": 0.29, "N15": -1.06, "C16": 0.3, "C20": 0.31, "N24": -1.05, "C25": 0.34, "N29": -1.18}, "work_function_eV": {"clean": 4.16, "with_it": 3.09}, "d_band_centre_of_the_bonded_atoms_when_clean_eV": -0.31, "moment_of_the_cell_μB": 0.35, "largest_move_of_a_slab_atom_Å": 0.22, "wavenumbers_cm-1": "945i 51 73 77 84 102 125 139 150 155 177 183 199 207 220 239 243 275 281 287 292 302 311 317 331 363 379 410 416 474 489 501 503 514 611 677 704 867 880 892 922 990 993 1032 1038 1058 1081 1083 1092 1106 1113 1120 1147 1177 1182 1220 1359 1367 1376 1381 1387 1394 1399 1411 1416 1420 1421 1428 1432 1436 1439 1449 1458 1465 1525 1545 2794 2810 2833 2854 2868 2870 2874 2889 2894 2902 2908 2946 2971 2986 3016 3035 3058 3076 3353 3419", "structure_Å": "Mo1 0.00 0.00 1.87; C2 2.93 -1.01 2.82; H3 2.58 -1.92 2.34; H4 4.03 -0.95 2.73; H5 2.67 -1.03 3.89; N6 2.32 0.19 2.18; C7 2.73 1.38 2.97; H8 2.56 2.30 2.39; H9 3.82 1.33 3.18; H10 2.18 1.41 3.92; C11 -2.89 1.13 2.69; H12 -3.99 1.00 2.61; H13 -2.66 2.10 2.24; H14 -2.64 1.15 3.77; N15 -2.22 0.01 2.00; C16 -2.82 -1.20 2.60; H17 -3.89 -1.26 2.33; H18 -2.31 -2.11 2.26; H19 -2.77 -1.15 3.71; C20 -0.06 -0.87 4.38; H21 -0.95 -1.22 4.95; H22 -0.19 0.23 4.24; H23 0.83 -0.99 5.03; N24 0.08 -1.55 3.11; C25 0.17 -2.98 3.24; H26 1.04 -3.28 3.86; H27 -0.74 -3.39 3.74; H28 0.25 -3.45 2.25; N29 -0.11 2.13 1.94; H30 0.71 2.62 2.30; H31 -0.93 2.55 2.38; H32 3.19 0.37 1.24; Mo(s) 1.92 0.06 -0.14; Mo(s) -2.22 0.05 -0.19; Mo(s) -0.13 -1.92 -0.23; Mo(s) -0.15 2.13 -0.19"}}, "notes": ["Whatever has over nine atoms other than H is in a wider cell than the rest. Each energy is taken against its own cell's clean slab."], "doubts": ["Some of these results are doubtful; see the notes after them."], "notes_on_the_results": {"doubts": ["The top has a moment in r²SCAN+rVV10 that differs from rev-vdW-DF2's by over 2 μB, so that energy may include the slab's own magnetism."]}, "run_times": ["a search for a fragment's poses with the learned potential PET-MAD (193 atoms): 1,747 s on 16 vCPUs (Intel Xeon).", "a search for a step's saddles with the learned potential PET-MAD (194 atoms): 5,323 s on 16 vCPUs (Intel Xeon).", "a run of our DFT code that needed more memory (194 atoms): 6,980 s on 16 vCPUs (Intel Xeon).", "rev-vdW-DF2 search for a saddle and its ends in our DFT code, with the learned potential PET-MAD choosing the steps (194 atoms): 13,213 s on 32 vCPUs (AMD EPYC).", "rev-vdW-DF2 relaxation of a slab in our DFT code (162 atoms): 446 s on 16 vCPUs (Intel Xeon).", "rev-vdW-DF2 single point on a slab in our DFT code, with a search for lower electronic states, 3 runs (162 to 194 atoms): 199 to 984 s each on 16 vCPUs (AMD EPYC, Intel Xeon).", "r²SCAN+rVV10 single point on a slab in our DFT code, with a search for lower electronic states, 2 runs (162 to 194 atoms): 519 to 3,609 s each on 16 vCPUs (Intel Xeon).", "optB88-vdW single point on a slab in our DFT code, with a search for lower electronic states, 2 runs (162 to 194 atoms): 121 to 662 s each on 16 vCPUs (AMD EPYC).", "RPBE single point on a slab in our DFT code, with a search for lower electronic states, 2 runs (162 to 194 atoms): 101 to 625 s each on 16 vCPUs (Intel Xeon).", "searches for saddles and their ends with a learned potential, and not DFT (194 atoms): 24 s on one shared H100.", "rev-vdW-DF2 force constants of an adsorbate by finite differences in our DFT code, 6 runs (194 atoms): 3,527 to 6,256 s each on 16 vCPUs (AMD EPYC, Intel Xeon)."]}